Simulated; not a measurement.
{"formula": "Ca3MgO4", "space_group": "Pmmm", "property": "refractive index and optical absorption", "method": {"name": "r²SCAN by independent particles, moved to HSE06's gap, without excitons, local fields, phonons or spin–orbit coupling", "program": "dft", "known_error": "In our tests on 54 crystals with direct gaps over 1.2 eV, it missed the refractive index measured below the gap by 3% on average, while Abbe numbers were about a quarter too high, and absorption near the edge was often only half the measured."}, "notes": ["The onsets rest on HSE06's gap, which is too narrow in such oxides, and leave out excitons, which lower a real edge and so take back some of that error: little of it in MgO, and more than all of it in cubic Li₂O.", "The remaining notes are on the crystal's structure and ground state.", "The gap in r²SCAN is typically 20 to 30% too narrow, by our tests."], "structure": {"cell": {"a": 3.284, "b": 4.7, "c": 6.607}, "sites": [["Ca", "1a", 0, 0, 0], ["Ca", "2t", 0.5, 0.5, 0.2577], ["Mg", "1c", 0, 0, 0.5], ["O", "1e", 0, 0.5, 0], ["O", "1g", 0, 0.5, 0.5], ["O", "2s", 0.5, 0, 0.2707]], "relaxed_in": "r²SCAN", "starting_structure": "a calculated one from the Open Quantum Materials Database"}, "values": {"refractive_index_at_long_wavelengths": 1.8, "electronic_permittivity": 3.25, "refractive_index_at_589_nm": 1.83, "birefringence_at_long_wavelengths": 0.003, "birefringence_at_589_nm": 0.003, "abbe_number": 46, "onset_of_direct_absorption_at_1_per_μm_eV": 6.0, "onset_above_band_gap_eV": 0.38, "onset_of_direct_absorption_at_10_per_μm_eV": 6.3, "direct_absorption_at_589_nm_per_μm": 0, "efficiency_of_an_ideal_solar_cell_0.5_μm_thick_by_direct_absorption_percent": 0.0}, "ground_state": {"method": "r²SCAN", "program": "dft", "energy_above_hull_meV_per_atom": 85, "magnetic_order": "none"}, "notes_on_the_results": {"notes": ["Every transition is moved up by 1.13 eV, which makes the least direct gap 5.71 eV, as in HSE06. The band gap in HSE06 is 5.63 eV, and without phonons nothing is absorbed between the two.", "The transition across r²SCAN's least direct gap, at Γ, is weak: its Kane energy 2|p|²/m is 0.50 eV, as a mean over polarisations (1.2 along a, 0.04 along b and 0.22 along c). That is summed over the 3 transitions within about 0.03 eV of the lowest. The first transition at that point whose mean Kane energy is 1 eV or more lies 0.37 eV higher.", "Some polarisation reaches 1 per μm at 5.79 eV, and at 6.09 eV all of them do, a spread of 0.29 eV. By axis, it is first reached at 5.79 eV along a, 6.09 eV along b and 5.99 eV along c.", "Up to 13 eV, the mean ε₂, smoothed, has a peak of 5.2 at 11.7 eV."]}, "run_times": {"this_property": ["HSE06 single point with band energies (8 atoms, 64 k-points, bands at 1 k-point): 10 s on 16 vCPUs (AMD EPYC).", "r²SCAN single point with independent-particle optics, 2 runs (8 atoms, 144 k-points): 10 s (1 k-point for the optics, 31 empty bands) and 2.3 min (39 empty bands) on 4 vCPUs (AMD EPYC).", "Together these used 12 vCPU-minutes."]}}